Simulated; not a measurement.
{"formula": "Ba4PtTi2O10", "space_group": "Cmce", "property": "surface energy and band edges", "of": {"face": "(0 0 1)", "termination": "half a plane of O, with TiO2 at 1.29 Å beneath it as cut"}, "method": {"name": "r²SCAN on a slab, with HSE06 for the band edges that are marked so", "program": "dft", "known_error": "In our tests on ten faces, ionisation energies were on average 0.4 eV off in HSE06 and 0.8 in r²SCAN, and up to 1.1 and 1.7 too low (MgO), and seven faces' affinities 0.3 and 0.4 eV off on average, and up to 0.9 and 1.2; the surface energy is untested."}, "notes": ["The cut leaves half of one plane on each side, and a face that ends in a whole plane can have very different values.", "The cut breaks 20.6 Ba–O (2.74 to 3.23 Å) and 5.2 Ti–O (1.91 Å) bonds per nm², for the two new faces together.", "The slab is bare and stoichiometric. A learned potential (PET-OMat) chose its cut and starting positions, from which r²SCAN relaxed it, with its middle held. A reconstruction may have been missed.", "The remaining notes are on the crystal's structure and ground state.", "In our tests on compounds of Rh, Ir, Pd, Pt or Au with oxygen or a halogen, the gap in r²SCAN was typically 30 to 50% narrower than HSE06's, which may itself be too wide.", "With spin–orbit coupling a gap in r²SCAN is usually too narrow, so it needn't be nearer the real one than the gap without."], "caution": "The crystal's structure or ground state is in some doubt; see the notes after the results.", "structure": {"cell": {"a": 5.786, "b": 13.403, "c": 13.134}, "sites": [["Ba", "8f", 0, 0.0306, 0.3593], ["Ba", "8f", 0, 0.2346, 0.1049], ["Pt", "4a", 0, 0, 0], ["Ti", "8f", 0, 0.1368, 0.8444], ["O", "8e", 0.25, 0.3767, 0.25], ["O", "8f", 0, 0.0352, 0.151], ["O", "8f", 0, 0.2302, 0.351], ["O", "16g", 0.2251, 0.1095, 0.9615]], "relaxed_in": "r²SCAN", "starting_structure": "a calculated one from the Materials Project", "slab": {"atoms": 68, "thickness_A": 26.3, "surface_cell": {"a": 5.79, "b": 7.3, "gamma": 66.7}}}, "values": {"surface_energy_J_per_m2": 0.85, "ionisation_energy_eV": 5.35, "electron_affinity_eV": 2.92, "ionisation_energy_hse06_eV": 6.18, "electron_affinity_hse06_eV": 2.48, "gap_at_face_eV": 2.43, "tensile_surface_stress_averaged_over_directions_N_per_m": 0.4, "outer_atoms_move_out_from_slab_middle_A": {"O": -0.36}}, "ground_state": {"method": "r²SCAN", "program": "dft", "energy_above_hull_meV_per_atom": 0, "magnetic_order": "none"}, "notes_on_the_results": {"notes": ["The values leave out spin–orbit coupling, which takes the crystal's gap from 2.43 to 2.32 eV, and can move both band edges.", "The remaining notes are on the crystal's structure and ground state.", "The ground state's band edges weren't searched for again with spin–orbit coupling, so its gap with that may be too wide."]}, "run_times": {"this_property": ["The learned potential PET-OMat, first guess at the structure, which DFT may not use (34 atoms): 13 s on 4 vCPUs (AMD EPYC).", "The learned potential PET-OMat, screening and relaxations of candidate slabs, 5 runs: from 10 s (at most 128 atoms) to 8.8 min (at most 128 atoms, 10 faces) on 16 vCPUs (AMD EPYC), summing to 15 min.", "r²SCAN relaxation in a fixed cell, 6 runs (cell with vacuum): from 26 s (34 atoms, 9 k-points, 7 steps) to 4.3 min (204 atoms, 4 k-points, 7 steps) on 16 vCPUs (AMD EPYC), summing to 9.2 min.", "r²SCAN single point, 7 runs: from 21 s (34 atoms, 36 k-points) to 2.7 min (204 atoms, 4 k-points, cell with vacuum) on 16 vCPUs (AMD EPYC), summing to 6.8 min.", "r²SCAN single point, 5 runs: from 30 s (34 atoms, 24 k-points) to 54 s (34 atoms, 12 k-points, cell with vacuum) on 4 vCPUs (AMD EPYC), summing to 3.2 min.", "r²SCAN single point with band energies, 3 runs (cell with vacuum): from 1.7 min (102 atoms, 8 k-points, bands at 18 k-points) to 6.9 min (204 atoms, 4 k-points, bands at 14 k-points) on 16 vCPUs (AMD EPYC), summing to 10 min.", "r²SCAN single point with band energies (34 atoms, 24 k-points, bands at 1 k-point): 27 s on 4 vCPUs (AMD EPYC).", "HSE06 single point with band energies (34 atoms, 24 k-points, bands at 1 k-point): 38 s on 32 vCPUs (AMD EPYC).", "HSE06 single point, 3 runs (cell with vacuum): from 46 s (34 atoms, 6 k-points) to 97 s (136 atoms, 1 k-point) on 16 vCPUs (AMD EPYC), summing to 3.2 min.", "Together these used 13 vCPU-hours.", "These runs were for 3 cuts of its faces together."]}}